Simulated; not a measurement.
{"formula": "TiNi2Cu", "space_group": "Pmmn", "property": "plasma frequency and Fermi velocity", "method": {"name": "r²SCAN", "program": "The DFT code and BoltzTraP2 26.3.1", "known_error": "In our tests on 28 metals, its plasma frequencies missed the measured ones by 13% in the median and were mostly too high, most of all in the magnets Fe and FeSn, at 1.7 and 2.6 times the measured."}, "notes": ["BoltzTraP2 interpolated the bands from 360 irreducible k-points. The sums over the Fermi surface are at 300 K, without spin–orbit coupling. The plasma frequency is Drude's, unscreened. All electrons are taken to have one mean free path λ, which isn't calculated. Correlations that make electrons heavier are left out.", "The remaining notes are on the crystal's structure and ground state.", "A real form can lie above another if it is made at high pressure or temperature. DFT can also misrank two forms, as r²SCAN puts rutile above anatase, and hcp Co above bcc."], "structure": {"origin_choice": 2, "cell": {"a": 4.19, "b": 5.14, "c": 4.382}, "sites": [["Ti", "2a", 0.25, 0.25, 0.1694], ["Ni", "4e", 0.25, 0.0012, 0.6737], ["Cu", "2b", 0.25, 0.75, 0.1918]], "relaxed_in": "r²SCAN", "starting_structure": "a calculated one from the Materials Project"}, "values": {"plasma_frequency_eV": 4.2, "rms_fermi_velocity_1e5_m_per_s": 3.97, "resistivity_times_mean_free_path_1e-16_ohm_m2": 11.8, "lowest_plasma_frequency_eV": 3.08, "highest_plasma_frequency_eV": 4.81, "resistivity_times_mean_free_path_along_best_axis_1e-16_ohm_m2": 9.27, "resistivity_times_mean_free_path_along_worst_axis_1e-16_ohm_m2": 21.8}, "ground_state": {"method": "r²SCAN", "program": "dft", "energy_above_hull_meV_per_atom": 23, "magnetic_order": "none"}, "notes_on_the_results": {"notes": ["The plasma frequency is 4.81 eV along a, 4.49 along b and 3.08 along c, with a root mean square of 4.20.", "The resistivity times λ is 9.27 × 10⁻¹⁶ Ω m² along a, 10.0 along b and 21.8 along c, with a harmonic mean of 11.8.", "The remaining notes are on the crystal's structure and ground state.", "Another structure of this formula, one from the Materials Project in space group I4/mmm, lies 14 meV per atom below the crystal."]}, "run_times": {"this_property": ["r²SCAN single point with band energies (8 atoms, 490 k-points, bands at 144 k-points): 22 s on 4 vCPUs (AMD EPYC).", "r²SCAN single point with band energies, 2 runs (8 atoms, 490 k-points): 13 s (bands at 360 k-points) and 13 s (bands at 320 k-points) on 16 vCPUs (AMD EPYC).", "BoltzTraP2, band interpolation and Boltzmann transport, 2 runs (8 atoms, 6 bands): 2 s (144 irreducible k-points) and 3 s (360 irreducible k-points) on 4 vCPUs (AMD EPYC).", "Together these used 8.7 vCPU-minutes."]}}